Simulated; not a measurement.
{"formula": "Ni2AgZn9", "space_group": "P4/mmm", "property": "orbital make-up of the electronic states", "method": {"name": "r²SCAN, with Löwdin's projections of the states", "program": "our DFT code", "known_error": "In our tests on 61 crystals, our DFT code and VASP agreed within 0.05 eV on a centre and 1 point on a share nine times in ten, but another choice of orbitals often changes a share by 10 to 60% of itself, and typically moves a centre by 0.1 eV, or by 0.3 for an early metal's d and 0.7 for a metal's p."}, "notes": ["Our DFT code projects the states on free atoms' orbitals, made orthogonal by Löwdin's method, and our own script averages over energy, so counts and shares are approximate.", "A shell's centre is the mean energy of the middle 80% of its filled states, over all its element's atoms, and its marks are the means around their 10% and 90% points. Its count includes its share of the bonds, so a formally empty shell has one too.", "In our tests against measurement (in arXiv:1505.05245 and arXiv:2007.11150), r²SCAN put the d states of Zn and Cd 1.6 to 3.2 eV too high.", "Energies are from the Fermi level, and states are counted down to −12 eV, or −17 for Zn 3d. A shell may have gaps between its marks, so its centre is a mean and needn't be a level. Weight in a distant band can pull a mark far out, and the centre too.", "Densities of states are of both spins, and are converged to about 5%, except beside narrow peaks and in dips. Those at the Fermi level are averaged over about 0.1 eV, so beside a steep edge they take in its tail."], "caution": "Some of these results are doubtful; see the notes after them.", "values": {"filled_shells": {"Ni 3d": {"electrons_per_atom": 9.1, "centre_eV": -1.86, "lower_mark_eV": -3.0, "upper_mark_eV": -0.9}, "Ag 4d": {"electrons_per_atom": 9.8, "centre_eV": -5.83, "lower_mark_eV": -7.6, "upper_mark_eV": -4.8}, "Zn 3d": {"electrons_per_atom": 10.0, "centre_eV": -7.91, "lower_mark_eV": -8.6, "upper_mark_eV": -7.2}}, "states_at_the_fermi_level_per_eV_per_atom": 0.29, "mean_states_per_eV_per_atom_in_ranges_from_the_fermi_level": {"−1.5 to 0 eV": 0.53, "−0.3 to 0 eV": 0.32, "0 to 0.3 eV": 0.27, "0 to 1.5 eV": 0.26}, "shares_at_the_fermi_level_percent": {"Ni 3d": 28, "Zn 3d": 2, "Ag 4d": 1, "the rest": 70}, "states_at_the_fermi_level_per_eV_per_atom_of_its_element": {"Ni 3d": 0.49, "Ag 4d": 0.027, "Zn 3d": 0.006}}, "structure": {"cell": {"a": 3.765, "c": 11.265}, "sites": [["Ni", "2g", 0, 0, 0.3409], ["Ag", "1a", 0, 0, 0], ["Zn", "1c", 0.5, 0.5, 0], ["Zn", "2e", 0, 0.5, 0.5], ["Zn", "2h", 0.5, 0.5, 0.3402], ["Zn", "4i", 0, 0.5, 0.1825]], "relaxed_in": "r²SCAN", "starting_structure": "a calculated one from the Alexandria database"}, "ground_state": {"method": "r²SCAN", "program": "our DFT code", "energy_above_hull_meV_per_atom": 57, "magnetic_order": "none"}, "notes_on_the_results": {"notes": ["Within 1.5 eV of the Fermi level the density of states, per eV and atom and averaged over about 0.1 eV, is highest (1.16) at the lower end of that range. Within 1.5 eV of the Fermi level it is lowest (0.21) at +0.75 eV.", "The rest of the states lies in shells that aren't named, such as most elements' outer s, or in no orbital, as between the atoms. At the Fermi level it is so large that the named shells are a poor description. Most metals' empty p shells aren't projected on, so their neighbours' counts and shares take in part of that weight."]}, "run_times": {"this_property": ["Our DFT code, r²SCAN single point with density of states (12 atoms, 400 k-points, 1,734-point k-mesh for the density of states): 13 s on 16 vCPUs (AMD EPYC)."]}}